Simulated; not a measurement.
{"formula": "La2OSe2", "space_group": "Pnma", "property": "surface energy and band edges", "of": {"face": "(1 0 1)", "termination": "Se (out of LaSe), with La (out of LaSe) at 1.25 Å and Se at 1.41 Å beneath it as cut"}, "method": {"name": "r²SCAN+rVV10 on a slab, with HSE06 for the band edges that are marked so", "program": "dft", "known_error": "In our tests on ten faces, ionisation energies were on average 0.4 eV off in HSE06 and 0.8 in r²SCAN, and up to 1.1 and 1.7 too low (MgO), and seven faces' affinities 0.3 and 0.4 eV off on average, and up to 0.9 and 1.2; the surface energy is untested."}, "notes": ["The band edges are the crystal's own, and leave out the face's states in the gap.", "The cut isn't flat, but goes round some atoms.", "The cut breaks 13.3 La–Se (3.02 to 3.27 Å) bonds per nm², for the two new faces together.", "The slab is bare and stoichiometric. A learned potential (PET-OMat) chose its cut and starting positions, from which r²SCAN+rVV10 relaxed it, with its middle held. A reconstruction may have been missed.", "The remaining notes are on the crystal's structure and ground state.", "The gap in r²SCAN+rVV10 is typically 20 to 30% too narrow, by our tests."], "caution": "The crystal's structure or ground state is in some doubt; see the notes after the results.", "structure": {"cell": {"a": 16.381, "b": 4.173, "c": 7.355}, "sites": [["La", "4c", 0.0367, 0.25, 0.2003], ["La", "4c", 0.1686, 0.25, 0.7588], ["O", "4c", 0.0329, 0.25, 0.8697], ["Se", "4c", 0.3265, 0.25, 0.5463], ["Se", "4c", 0.3953, 0.25, 0.008]], "relaxed_in": "r²SCAN+rVV10", "starting_structure": "a calculated one from the Alexandria database", "slab": {"atoms": 60, "thickness_A": 20.1, "surface_cell": {"a": 4.17, "b": 17.96, "gamma": 90.0}}}, "values": {"surface_energy_J_per_m2": 0.71, "ionisation_energy_eV": 5.95, "electron_affinity_eV": 3.83, "ionisation_energy_hse06_eV": 6.2, "electron_affinity_hse06_eV": 3.64, "gap_at_face_eV": 1.9, "filled_surface_states_above_valence_top_eV": 0.21, "tensile_surface_stress_averaged_over_directions_N_per_m": -0.1, "outer_atoms_move_out_from_slab_middle_A": {"Se": -0.19}}, "ground_state": {"method": "r²SCAN+rVV10", "program": "dft", "energy_above_hull_meV_per_atom": 5, "magnetic_order": "none"}, "notes_on_the_results": {"notes": ["The remaining notes are on the crystal's structure and ground state.", "Another structure of this formula, one from the Materials Project in space group P2_1/c, lies 5 meV per atom below the crystal."]}, "run_times": {"this_property": ["The learned potential PET-OMat, first guess at the structure, which DFT may not use (20 atoms): 8 s on 4 vCPUs (AMD EPYC).", "The learned potential PET-OMat, screening and relaxations of candidate slabs, 3 runs (at most 128 atoms): from 75 s (1 face) to 8.3 min (14 faces) on 16 vCPUs (AMD EPYC), summing to 11 min.", "r²SCAN+rVV10 relaxation in a fixed cell, 6 runs (cell with vacuum): from 23 s (20 atoms, 12 k-points, 6 steps) to 97 s (60 atoms, 4 k-points, 7 steps) on 16 vCPUs, summing to 4.9 min.", "r²SCAN+rVV10 single point, 6 runs: from 39 s (20 atoms, 6 k-points, cell with vacuum) to 79 s (40 atoms, 3 k-points, cell with vacuum) on 4 vCPUs (Intel Xeon), summing to 5.9 min.", "r²SCAN+rVV10 single point, 6 runs (cell with vacuum): from 15 s (40 atoms, 3 k-points) to 72 s (40 atoms, 10 k-points) on 16 vCPUs (Intel Xeon), summing to 4.8 min.", "r²SCAN+rVV10 single point with band energies, 3 runs (cell with vacuum): from 2.0 min (40 atoms, 15 k-points, bands at 26 k-points) to 4.0 min (60 atoms, 10 k-points, bands at 21 k-points) on 16 vCPUs (Intel Xeon), summing to 9.3 min.", "r²SCAN+rVV10 single point with band energies, 2 runs (20 atoms, bands at 1 k-point): 36 s (24 k-points) and 39 s (18 k-points) on 4 vCPUs (Intel Xeon).", "HSE06 single point (20 atoms, 24 k-points): 50 s on 32 vCPUs (Intel Xeon).", "HSE06 single point, 3 runs (cell with vacuum): from 74 s (20 atoms, 6 k-points) to 3.2 min (40 atoms, 3 k-points) on 16 vCPUs (Intel Xeon), summing to 6.3 min.", "Together these used 11 vCPU-hours.", "These runs were for 3 cuts of its faces together."]}}